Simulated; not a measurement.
{"formula": "FeNi2", "space_group": "Cmcm", "property": "plasma frequency and Fermi velocity", "method": {"name": "r²SCAN", "program": "The DFT code and BoltzTraP2 26.3.1", "known_error": "In our tests on 28 metals, its plasma frequencies missed the measured ones by 13% in the median and were mostly too high, most of all in the magnets Fe and FeSn, at 1.7 and 2.6 times the measured."}, "notes": ["BoltzTraP2 interpolated the bands from 545 irreducible k-points. The sums over the Fermi surface are at 300 K, without spin–orbit coupling. The plasma frequency is Drude's, unscreened. All electrons are taken to have one mean free path λ, which isn't calculated. Correlations that make electrons heavier are left out.", "These are the figures of the magnetic order that is given, and can change much with that order.", "The remaining notes are on the crystal's structure and ground state.", "r²SCAN puts the magnetic metals Cr, Fe and Co too low in energy beside many of their compounds, so one that has been made can seem unstable, most of all where that element is among its competing phases.", "r²SCAN can give a metal moments that are too large, or that the real one lacks, and can choose the wrong order."], "values": {"plasma_frequency_eV": 6.44, "rms_fermi_velocity_1e5_m_per_s": 4.17, "resistivity_times_mean_free_path_1e-16_ohm_m2": 6.98, "lowest_plasma_frequency_eV": 5.75, "highest_plasma_frequency_eV": 7.22, "resistivity_times_mean_free_path_along_best_axis_1e-16_ohm_m2": 4.82, "resistivity_times_mean_free_path_along_worst_axis_1e-16_ohm_m2": 12.4, "spin_polarisation_of_current_percent": 59}, "structure": {"cell": {"a": 2.469, "b": 13.217, "c": 4.047}, "sites": [["Fe", "4c", 0, 0.2142, 0.25], ["Ni", "4c", 0, 0.5519, 0.25], ["Ni", "4c", 0, 0.8879, 0.25]], "relaxed_in": "r²SCAN", "starting_structure": "a calculated one from the Alexandria database"}, "ground_state": {"method": "r²SCAN", "program": "dft", "energy_above_hull_meV_per_atom": 137, "magnetic_order": "ferromagnetic"}, "notes_on_the_results": {"notes": ["The plasma frequency is 7.22 eV along a, 6.28 along c and 5.75 along b, with a root mean square of 6.44.", "The resistivity times λ is 4.82 × 10⁻¹⁶ Ω m² along a, 7.04 along c and 12.4 along b, with a harmonic mean of 6.98.", "The mean plasma frequency is 5.75 eV for the majority spin and 2.90 eV for the minority spin, which add in squares. In these sums the two spins have 0.14 and 0.87 states per eV and atom, with root-mean-square velocities of 10.1 and 2.02 × 10⁵ m/s. With one relaxation time, the current's spin polarisation is 59%, in favour of the majority spin.", "The remaining notes are on the crystal's structure and ground state.", "Another structure of this formula, one from Alexandria in space group I4_1/amd, lies 122 meV per atom below the crystal."]}, "run_times": {"this_property": ["r²SCAN single point with band energies, 3 runs (6 atoms, 1,280 k-points, spin-polarised): from 21 s (bands at 212 k-points) to 26 s (bands at 320 k-points) on 16 vCPUs (Intel Xeon), summing to 72 s.", "BoltzTraP2, band interpolation and Boltzmann transport, 2 runs (6 atoms, 16 bands): 37 s (212 irreducible k-points) and 38 s (545 irreducible k-points) on 4 vCPUs (AMD EPYC).", "Together these used 24 vCPU-minutes."]}}